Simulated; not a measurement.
{"formula": "Sc4Ga3Ge", "space_group": "Pmm2", "property": "magnetic moments under pressure", "method": {"name": "r²SCAN, from cells of slightly less and more volume with the shape and atoms relaxed, at 0 K", "program": "dft", "known_error": "In our tests of r²SCAN on three strongly magnetic metals, the net moment's fall with pressure was within 12% of the measured one in two of them, but three times too small in YFe₂, and in 29 crystals whose d ln m/d ln V was 1 or more, another meta-GGA found no magnetic order in half, and typically differed by a factor of two in the rest."}, "caution": "The crystal's structure or ground state is in some doubt; see the notes after the results.", "structure": {"cell": {"a": 3.824, "b": 4.056, "c": 10.145}, "sites": [["Sc", "1a", 0, 0, 0], ["Sc", "1b", 0, 0.5, 0.5004], ["Sc", "1c", 0.5, 0, 0.2752], ["Sc", "1d", 0.5, 0.5, 0.7763], ["Ga", "1a", 0, 0, 0.7205], ["Ga", "1b", 0, 0.5, 0.2212], ["Ga", "1c", 0.5, 0, 0.5572], ["Ge", "1d", 0.5, 0.5, 0.0544]], "relaxed_in": "r²SCAN", "starting_structure": "a calculated one from the Alexandria database"}, "values": {"log_moment_slope_with_log_volume": 1.32, "hydrostatic_bulk_modulus_GPa": 86.8}, "ground_state": {"method": "r²SCAN", "program": "dft", "energy_above_hull_meV_per_atom": 3, "magnetic_order": "ferromagnetic", "kind_of_order_is_decided_in_this_method": false}, "notes_on_the_results": {"notes": ["With 2% less and more volume (steps of 0.02 in ln V), and the shape and atoms relaxed, in the same magnetic order, the pressure changes by +1.81 and −1.66 GPa, which is a bulk modulus of 86.8 GPa. Each 1% of volume changes a by 0.32%, b by 0.38% and c by 0.30%.", "The integral of the spin density's size, which is 0.06 μB per atom, changes by −2.62% when squeezed and by +2.65% when stretched, so d ln m/d ln V is 1.32. The net moment changes by −0.012 and +0.012 μB per formula unit.", "The remaining notes are on the crystal's structure and ground state.", "The magnetic order is undecided, since the lowest states are too close to rank with confidence. DFT often gives a metal weak moments that the real one lacks, so this one's may not be real."]}, "run_times": {"this_property": ["r²SCAN relaxation in a fixed cell, 8 runs (8 atoms, 560 k-points, spin-polarised): from 59 s (4 steps) to 3.3 min (3 steps) on 16 vCPUs, summing to 15 min."]}}